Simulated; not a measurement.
{"formula": "Y3IrO7", "space_group": "P2_1/m", "property": "band gap", "method": {"name": "HSE06, without phonons or spin–orbit coupling", "program": "dft", "known_error": "In our one test on a magnet of a 4d or 5d metal HSE06's gap was about 2 eV wider than the measured one, and in 44 magnetic insulators of 3d metals it missed by 0.7 eV on average."}, "notes": ["Whether the gap is direct is judged in the zone of the magnetic cell, which is twice as large as the crystal's primitive cell and folds its bands.", "Spin–orbit coupling, which is left out, may change this gap.", "An atomic sphere holds only a third to three quarters of a 4d or 5d ion's spin.", "The remaining notes are on the crystal's structure and ground state.", "The magnetic orders were compared without spin–orbit coupling, which is strong on Ir, and can change which is lowest.", "r²SCAN can choose the wrong magnetic order, or give one to a crystal that really has none."], "caution": "Some of these results are doubtful; see the notes after them.", "structure": {"cell": {"a": 6.305, "b": 7.321, "c": 6.463, "beta": 109.98}, "sites": [["Y", "2a", 0, 0, 0], ["Y", "2e", 0.0707, 0.25, 0.5175], ["Y", "2e", 0.5177, 0.25, 0.0635], ["Ir", "2d", 0.5, 0, 0.5], ["O", "2e", 0.1475, 0.25, 0.8776], ["O", "2e", 0.4071, 0.25, 0.3964], ["O", "2e", 0.8949, 0.25, 0.1604], ["O", "4f", 0.189, 0.5393, 0.4566], ["O", "4f", 0.4226, 0.5352, 0.1747]], "relaxed_in": "r²SCAN", "starting_structure": "a guess, made by putting other elements into another crystal's structure, and relaxing or resizing it with learned potentials"}, "values": {"band_gap_eV": 1.74, "gap_type": "indirect, but nearly direct", "least_direct_gap_eV": 1.77, "band_gap_with_spin_orbit_eV": null, "sizes_of_the_largest_moments_within_atomic_spheres_μB": {"Ir": 0.89, "O": 0.19}}, "ground_state": {"method": "r²SCAN", "program": "dft", "energy_above_hull_meV_per_atom": 11, "band_gap_eV": 0.48, "band_gap_with_spin_orbit_eV": 0.52, "magnetic_order": "antiferromagnetic"}, "notes_on_the_results": {"notes": ["HSE06 can hold up moments and open a false gap in a compound of a 4d or 5d metal that is really a metal, as many ruthenates and molybdates are.", "HSE06 with spin–orbit coupling isn't set up here for magnets. The change that the coupling makes in r²SCAN would leave a gap of 1.78 eV, but what it does to this partly filled shell there needn't hold in HSE06.", "The remaining notes are on the crystal's structure and ground state.", "The crystal's relaxation began in space group Cmcm with 22 atoms in the primitive cell, and didn't keep that symmetry.", "The crystal lies 11 meV per atom above another structure of this formula, one from Alexandria in space group Cmcm.", "Against the structure on which the magnetic orders were first compared, the lowest one's relaxation strains the crystal by up to 1.5% and shifts atoms by up to 0.12 Å.", "By the formula's charges, its Ir has four 5d electrons, and in an octahedron spin–orbit coupling usually leaves such an ion with no moment (J = 0). So the real crystal may well have no moments on Ir, and no order of them. In our tests K₂OsBr₆ and Ba₂YIrO₆ kept their moments even with the coupling, though both are really non-magnetic (Warzanowski et al., doi:10.1103/PhysRevB.108.125120, 2023; and Hammerath et al., arXiv:1707.06027, 2017)."]}, "run_times": {"this_property": ["HSE06 single point with band energies (44 atoms, 18 k-points, bands at 5 k-points, spin-polarised): 6.2 min on 32 vCPUs (AMD EPYC)."]}}